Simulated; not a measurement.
{"formula": "Zn(HSeO3)2·2H2O", "space_group": "P2_1/c", "property": "band gap", "method": {"name": "HSE06, without phonons or spin–orbit coupling, but for the values that name the coupling", "program": "dft"}, "notes": ["Coordinates of k are in the reciprocal axes of the conventional cell."], "structure": {"cell": {"a": 7.065, "b": 6.8, "c": 8.376, "beta": 120.75}, "sites": [["Zn", "2a", 0, 0, 0], ["H", "4e", 0.1121, 0.2152, 0.3725], ["H", "4e", 0.2028, 0.1602, 0.5825], ["H", "4e", 0.495, 0.5279, 0.2634], ["Se", "4e", 0.3344, 0.7354, 0.3899], ["O", "4e", 0.0811, 0.679, 0.3454], ["O", "4e", 0.1963, 0.2332, 0.0016], ["O", "4e", 0.2891, 0.5682, 0.7534], ["O", "4e", 0.3455, 0.5441, 0.2455]], "relaxed_in": "r²SCAN+rVV10", "starting_structure": "a measured one from the Crystallography Open Database"}, "values": {"band_gap_eV": 5.9, "gap_type": "indirect", "valence_top_at": "Γ", "conduction_bottom_at": "zone-boundary point k = (0.5, 0, 0)", "least_direct_gap_eV": 5.99, "least_direct_gap_at": "zone-boundary point k = (0.5, 0, 0)", "band_gap_with_spin_orbit_eV": 5.89}, "ground_state": {"method": "r²SCAN+rVV10", "program": "dft", "energy_above_hull_meV_per_atom": 0, "band_gap_eV": 4.69, "magnetic_order": "none"}, "notes_on_the_results": {"notes": ["The gap with spin–orbit coupling is HSE06's, less the 0.01 eV that the coupling takes from the gap in r²SCAN on this structure.", "The remaining notes are on the crystal's structure and ground state.", "Its volume ends 5% smaller than in the measured structure from which it began. The calculation leaves out thermal and zero-point expansion."], "on_the_method": {"known_error": "In our tests on crystals other than halides to which it gave 4 to 6 eV, HSE06 missed 14 measured band gaps by 0.4 eV on average, nearly always too narrow, and 28 edges of absorption by as much, either way."}}, "run_times": {"this_property": ["HSE06 single point with band energies (34 atoms, 20 k-points, bands at 7 k-points): 34 s on 16 vCPUs (AMD EPYC).", "r²SCAN single point (34 atoms, 30 k-points): 12 s on 4 vCPUs (AMD EPYC).", "r²SCAN single point (34 atoms, 120 k-points): 13 s on 16 vCPUs (AMD EPYC).", "r²SCAN single point with band energies, 3 runs (34 atoms, 30 k-points): from 8 s (bands at 10 k-points) to 14 s (bands at 85 k-points) on 16 vCPUs (AMD EPYC), summing to 32 s.", "r²SCAN+SOC single point with band energies (34 atoms, 30 k-points, with a search for the band edges over many further k-points): 25 s on 16 vCPUs (AMD EPYC).", "Together these used 29 vCPU-minutes.", "Of these, the runs added for a study of the band edges with spin–orbit coupling (methods run: r²SCAN, r²SCAN+SOC) used 19 vCPU-minutes.", "A calculation may also rest on runs that weren't added for it."]}}